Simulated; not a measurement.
{"formula": "BaIr2P2", "space_group": "C2/c", "property": "relaxed structure and formation energy", "method": {"name": "r²SCAN", "program": "our DFT code", "known_error": "On compounds other than oxides and halides in our tests, it missed measured formation enthalpies by 0.06 eV per atom and volumes by 1.6% on average. Its competing phases and elements may have used any of our builds. Put on one zero, their energies agreed within 0.13 meV per atom in nine of ten, but about one magnetic run in fifty ended in another state."}, "notes": ["A learned potential took the relaxation's first steps, and DFT finished it. No distortion of lower symmetry was looked for, except any that an order of spins or orbitals brings, so the crystal may be unstable against one.", "The values with spin–orbit coupling rest on a further run, with no atom moved. All the others leave it out. In our tests on six compounds, our DFT code and VASP differed by 0.01 eV per atom on average in the coupling's effect on the formation energy.", "The hull is built from a list of measured and predicted phases of these elements, in the same method. Most of those were relaxed by a learned potential and then loosely by DFT, which in a few left the potential's cell as it was.", "In our tests the cohesive energies of 22 transition metals missed by 0.4 eV per atom on average, and a compound carries its elements' errors in proportion.", "The states at the Fermi level are averaged over about 0.1 eV.", "The formation energy is relative to bcc Ba, fcc Ir and black P (measured enthalpies usually start from red P or else from white P, which lies higher)."], "structure": {"cell": {"a": 10.549, "b": 6.792, "c": 7.548, "beta": 132.32}, "sites": [["Ba", "4e", 0, 0.1119, 0.25], ["Ir", "8f", 0.1166, 0.3946, 0.7124], ["P", "8f", 0.1833, 0.3563, 0.0819]], "relaxed_in": "r²SCAN", "before_relaxation": {"source": "a calculated one from the Alexandria database", "space_group": "C2/c", "cell": {"a": 10.612, "b": 6.834, "c": 7.618, "beta": 132.27}, "sites": [["Ba", "4e", 0, 0.1128, 0.25], ["Ir", "8f", 0.1167, 0.3944, 0.7126], ["P", "8f", 0.1834, 0.3567, 0.0814]]}}, "values": {"formation_energy_eV_per_atom": -1.01, "energy_above_hull_meV_per_atom": 0, "cohesive_energy_eV_per_atom": 5.62, "band_gap_eV": 0.0, "states_at_fermi_level_per_eV_per_atom": 0.26, "unenhanced_sommerfeld_coefficient_mJ_per_K2_per_mol_of_atoms": 0.61, "density_g_per_cm3": 9.7, "volume_Å3_per_atom": 19.99, "magnetic_order": "none", "formation_energy_with_spin_orbit_eV_per_atom": -0.997, "band_gap_with_spin_orbit_eV": 0.0, "states_at_fermi_level_with_spin_orbit_per_eV_per_atom": 0.26, "dimensions_of_bonding": 3, "is_polar": false, "nearest_neighbours_Å": {"Ir–P": 2.29, "Ba–P": 3.17}, "neighbours": {"Ba": "8 P at 3.17 to 3.74 Å and 8 Ir at 3.41 to 3.73 Å [2 more P at 4.07 Å]", "Ir": "4 P at 2.29 to 2.39 Å and 2 Ir at 2.79 and 2.87 Å [IrP₄, with angles of 74 to 130°]", "P": "4 Ir at 2.29 to 2.39 Å and 4 Ba at 3.17 to 3.74 Å"}, "lowest_mixture_of_other_formulas": [{"formula": "BaIrP", "space_group": "Cmce", "share_of_atoms": 0.6, "formation_energy_eV_per_atom": -1.109, "structure_is_by_analogy": true}, {"formula": "IrP2", "space_group": "P2_1/c", "share_of_atoms": 0.2, "formation_energy_eV_per_atom": -0.829, "structure_is_from": "the Materials Project"}, {"formula": "Ir2P", "space_group": "Fm-3m", "share_of_atoms": 0.2, "formation_energy_eV_per_atom": -0.475, "structure_is_from": "the Materials Project"}], "energy_above_that_mixture_meV_per_atom": -83}, "measured": ["Measured on BaP2Ir2 (I4/mmm): volume 19.58 Å³/atom (diffraction)."], "notes_on_the_results": {"notes": ["Through its 8 P, Ba shares faces with 2 Ba and 4 Ir, edges with 4 Ba and 4 Ir, and corners with 8 Ba and 12 Ir. Through its 4 P, Ir shares faces with 2 Ba, edges with 2 Ba and 3 Ir, and corners with 6 Ba and 6 Ir (Ir–P–Ir 119 to 139°).", "Another structure of this formula, a measured one (COD 1531850) in space group I4/mmm, lies 28 meV per atom above the crystal.", "The relaxed crystal is itself among the listed phases, one from Alexandria.", "No lower state came from starting with parallel spins.", "Its electrons could fill whole bands, but these overlap the next by at least 0.76 eV."]}, "run_times": {"relaxation_and_ground_state": ["The learned potential PET-MAD, first guess at the structure, which DFT may not use (10 atoms): 16 s on 4 vCPUs (AMD EPYC).", "Our DFT code, r²SCAN single point, 2 runs (10 atoms): 11 s (180 k-points, light settings) and 13 s (45 k-points, spin-polarised) on 4 vCPUs (AMD EPYC).", "Our DFT code, r²SCAN single point, 3 runs (10 atoms): from 9 s (180 k-points, spin-polarised, light settings) to 12 s (448 k-points) on 16 vCPUs (AMD EPYC), summing to 32 s.", "Our DFT code, r²SCAN relaxation (10 atoms, 192 k-points, 7 steps): 14 s on 16 vCPUs (AMD EPYC).", "Our DFT code, r²SCAN single point with band energies (10 atoms, 240 k-points, bands at 326 k-points): 23 s on 16 vCPUs (AMD EPYC).", "Our DFT code, r²SCAN single point with density of states (10 atoms, 100 k-points, 800-point k-mesh for the density of states): 11 s on 16 vCPUs (AMD EPYC).", "Our DFT code, r²SCAN+SOC single point with density of states (10 atoms, 100 k-points, 800-point k-mesh for the density of states): 34 s on 16 vCPUs (AMD EPYC).", "Together these used 33 vCPU-minutes."]}}